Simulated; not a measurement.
{"guest": "Rh", "face": "Al₃Ti(110)", "about": "Rh in place of Ti, from the face inwards. That bears on whether it gathers at the face of a growing film of Al3Ti, or is buried in it. The face was cut from the crystal with a = 3.83, c = 8.61 Å, with Al outermost.", "method": "Plane-wave PAW DFT in VASP 6.6.1, with its usual datasets at 450 eV. rev-vdW-DF2 made the structures, from the proposals of the learned potential PET-MAD. RPBE, BEEF-vdW and r²SCAN+rVV10 are single points on those, with all lengths scaled to each one's own lattice. The face is an ideal one, in a small cell with no other defect, and energies are electronic unless they say otherwise. The slab is Al42Ti12, 10.8 Å thick with its lowest 18 atoms held, in a cell of 0.70 nm² by 24.3 Å. Its k-mesh is 3×3 for structures and 4×4 shifted for energies, which are extrapolated from a Gaussian smearing of 0.2 eV, and have a dipole correction. The slab's runs have no spin, and each state was tested for a magnet from one start in rev-vdW-DF2. Against rev-vdW-DF2's, lengths are +1.0% in RPBE, +0.1% in BEEF-vdW, -0.4% in r²SCAN+rVV10. The guest is counted from solid Rh, and the atom that it replaces from solid Ti, which needn't be in equilibrium with this compound.", "search": "One Ti atom was replaced in each of 2 of its planes. At each site, PET-MAD relaxed 32 starts up to 1.5 Å off the site, and DFT the lowest one or two that stayed within 2.4 Å of it and left the other atoms on theirs. Any structure in which whole planes of the film had slid was set aside, even if lower, since these values are for the unfaulted film. The guest may be lower between the atoms, on top of the face, or where a neighbour has filled the site, none of which is sought here, and nor is any barrier.", "known_errors": ["Our check against measurements, mostly quoted ones, had only lone atoms in pure metals, with no halogen and only two on a lattice site. It added the interstitials' zero-point energies. For the deepest H's energy against the enthalpy of solution in the bulk, in 14 cases (H), rev-vdW-DF2 was off by a mean 0.11 eV (24% of their mean size), and by 21% in the changes between them, which met our mark. The first figure is 42% in RPBE, 52% in BEEF-vdW and 23% in r²SCAN+rVV10. For the face's state against the deepest, beside the enthalpy of segregation, in 15 cases (C, S, Si and H), rev-vdW-DF2 was off by a mean 0.29 eV (23% of their mean size), and by 56% in the changes between them, which missed our mark. The first figure is 25% in RPBE, 25% in BEEF-vdW and 30% in r²SCAN+rVV10. Those on a lattice site were off by 0.70 eV (50%) and 0.75 eV (79%), against measurements that we had marked beforehand as weak.", "In random samples, the differences between a case's states and tops moved by a mean 0.01 eV (1% of their mean size) and at most 0.10 eV, in 174 cases, with two more k-points each way in rev-vdW-DF2. Lone atoms' formation energies then moved by a mean 0.01 eV (1% of their mean size) and at most 0.14 eV, in 171 cases. The Bader charges' grid wasn't tested.", "Our DFT code, a second code with its own datasets, differed on the energies between states and tops by a mean 0.02 eV (1% of their mean size) and at most 0.14 eV, in 122 cases, and in r²SCAN+rVV10 by a mean 0.02 eV (1% of their mean size) and at most 0.15 eV, in 122 cases. It didn't repeat the formation energies.", "On lattice sites, a larger slab moved those differences in rev-vdW-DF2 by a mean 0.11 eV (13% of their mean size) and at most 0.53 eV, in 18 cases, and the formation energies by a mean 0.09 eV (5% of their mean size) and at most 0.59 eV, in 20 cases.", "Between the atoms, a larger slab moved those differences in rev-vdW-DF2 by a mean 0.08 eV (4% of their mean size) and at most 0.37 eV, in 9 cases, and the formation energies by a mean 0.05 eV (4% of their mean size) and at most 0.20 eV, in 9 cases.", "With three times the starts, on the same potential, 1 of 119 states and 1 of 15 tops were new or over 0.05 eV lower."], "sites": [{"site_under_the_outermost_atoms_Å": 1.3, "the_guest_lies": "in the site", "formation_energy_eV": {"rev-vdW-DF2": -0.37, "RPBE": -0.39, "BEEF-vdW": -0.46, "r²SCAN+rVV10": -0.35, "range": "0.11 eV, 28% of their mean size", "signs": "agree"}, "energy_over_that_at_4.0_Å_eV": {"rev-vdW-DF2": 0.1, "RPBE": 0.14, "BEEF-vdW": 0.1, "r²SCAN+rVV10": 0.12, "range": "0.04 eV, 35% of their mean size", "signs": "agree"}, "in_rev-vdW-DF2": {"move_off_the_site_Å": 0.24, "height_over_the_clean_face's_outermost_atoms_Å": -1.49, "nearest_neighbours_Å": {"Al": [2.5, 2.68, 2.68, 2.81, 2.81, 2.81, 2.81, 2.99, 2.99, 2.99, 3.0]}, "bader_charge_e": -2.12, "largest_move_of_a_film_atom_Å": 0.08, "it_and_its_neighbours_Å": "Rh 0.00 0.00 -1.49; Al 0.00 0.00 -3.99; Al 2.35 1.25 -1.16; Al -2.35 -1.24 -1.16; Al 2.21 -1.28 -2.65; Al -0.19 -2.55 -2.65; Al 0.19 2.55 -2.65; Al -2.22 1.28 -2.65; Al 2.19 -1.32 0.05; Al -0.14 -2.56 0.05; Al 0.14 2.56 0.05; Al -2.20 1.33 0.05"}}, {"site_under_the_outermost_atoms_Å": 4.0, "the_guest_lies": "in the site", "formation_energy_eV": {"rev-vdW-DF2": -0.48, "RPBE": -0.53, "BEEF-vdW": -0.56, "r²SCAN+rVV10": -0.48, "range": "0.08 eV, 16% of their mean size", "signs": "agree"}, "in_rev-vdW-DF2": {"move_off_the_site_Å": 0.05, "height_over_the_clean_face's_outermost_atoms_Å": -4.07, "nearest_neighbours_Å": {"Al": [2.61, 2.65, 2.66, 2.87, 2.87, 2.87, 2.87, 2.89, 2.93, 2.93, 2.93, 2.93]}, "bader_charge_e": -2.0, "largest_move_of_a_film_atom_Å": 0.08, "it_and_its_neighbours_Å": "Rh 0.00 0.00 -4.07; Al 0.00 0.00 -6.69; Al 2.34 1.24 -3.97; Al -2.35 -1.24 -3.97; Al 0.19 2.55 -5.38; Al 2.21 -1.28 -5.38; Al -2.22 1.27 -5.38; Al -0.20 -2.55 -5.38; Al -0.01 0.00 -1.19; Al 2.21 -1.28 -2.65; Al 0.19 2.55 -2.65; Al -2.22 1.27 -2.64; Al -0.20 -2.55 -2.64"}}], "run_times": ["rev-vdW-DF2 single points on a crystal at several volumes in VASP, 3 runs (1 to 4 atoms): 361 to 546 s each on 16 vCPUs (AMD EPYC).", "RPBE single points on a crystal at several volumes in VASP, 3 runs (1 to 4 atoms): 28 to 63 s each on 16 vCPUs (AMD EPYC, Intel Xeon).", "BEEF-vdW single points on a crystal at several volumes in VASP, 3 runs (1 to 4 atoms): 242 to 553 s each on 16 vCPUs (AMD EPYC, Intel Xeon).", "r²SCAN+rVV10 single points on a crystal at several volumes in VASP, 3 runs (1 to 4 atoms): 82 to 242 s each on 16 vCPUs (AMD EPYC).", "a search with the learned potential PET-MAD, 3 runs (54 atoms): 29 to 66 s each on 16 vCPUs (AMD EPYC).", "rev-vdW-DF2 relaxation of a slab in VASP, with the learned potential PET-MAD choosing the steps, 4 runs (54 atoms): 458 to 758 s each on 16 vCPUs (AMD EPYC, Intel Xeon).", "rev-vdW-DF2 single point on a slab in VASP, with Bader's charges by critic2, 3 runs (54 atoms): 410 to 1,061 s each on 16 vCPUs (AMD EPYC).", "RPBE, BEEF-vdW and r²SCAN+rVV10 single points on a slab in VASP, 3 runs (54 atoms): 2,206 to 2,665 s each on 16 vCPUs (AMD EPYC).", "rev-vdW-DF2 test for spin in VASP, 3 runs (54 atoms): 953 to 1,656 s each on 16 vCPUs (AMD EPYC, Intel Xeon)."]}